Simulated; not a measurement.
{"material": "Cu(111) on NiGe(011) (MnP structure)", "family": "metal films on silicides and a germanide", "design": {"metal": "Cu(111)", "substrate": "NiGe(011)"}, "interface": "Cu(111) on NiGe(011) (MnP structure)", "metal_structure": "fcc", "model": "A clean film on a clean face, at 0 K. It is strained to a common cell with at least six of its atoms to a layer, and never to a smaller one or a multiple of that, even where the two lattices match, so it usually meets the face at many different sites. The work of adhesion is the work to part them, or twice the metal's surface energy if that is less. The contact angle follows from it by the Young–Dupré equation.", "method": "r²SCAN+rVV10 with PAW at 450 eV, in the DFT code. The learned potential PET-MAD searched for the face's reconstruction and the film's placing, and DFT relaxed the lowest that it found, with the ceramic's lower half held and the film's outer layers rigid. There is no dipole correction. Each material's crystal and surface energy, and an insulator's band edges, were calculated once beforehand, and aren't among this design's timed runs.", "check_against_measurements": {"summary": "No measurement of wetting was found for these crystals, so the values are unchecked. On insulating oxides and halides, the same method's changes were 0.73 J/m² off, against 0.84 for predicting none.", "properties": {}}, "known_limit": "The work to part is the strained film's, while the metal's surface energy is the unstrained one. The contact angle, the cap on the work of adhesion and any interface energy therefore mix the two, and may be biased where the strain changes the film's area by over 5%, as it does in this cell. The size of that bias wasn't calculated.", "work_of_adhesion_J_per_m2": 2.55, "work_to_part_J_per_m2": 2.55, "work_to_part_before_sides_relax_J_per_m2": 3.03, "work_to_part_by_PET_MAD_J_per_m2": 2.06, "given_back_as_sides_relax_J_per_m2": {"film": 0.37, "ceramic": 0.11}, "contact_angle_degrees": 68, "metal_surface_energy_J_per_m2": 1.85, "ceramic_surface_energy_mean_of_both_faces_J_per_m2": 1.6, "first_layer_above_highest_ceramic_atom_angstrom": 1.74, "first_layer_to_nearest_ceramic_atom": {"Cu–Ge": {"least_angstrom": 2.31, "mean_angstrom": 2.49, "film_atoms": 14, "film_atoms_near_the_least": 10, "near_means_within_angstrom": 0.35}, "Cu–Ni": {"least_angstrom": 2.43, "mean_angstrom": 2.84, "film_atoms": 14, "film_atoms_near_the_least": 5, "near_means_within_angstrom": 0.35}}, "in_the_top_angstrom_of_a_cell_of_the_bare_face": "2 Ge and 2 Ni", "area_angstrom2": 71.3, "film_principal_strains": [-0.0166, -0.0569], "angle_as_laid_between_film_shortest_in_plane_bond_and_face_shortest_repeat_degrees": 22.9, "k_mesh": [3, 3, 1], "crystals": ["NiGe is indexed in Pnma, with a = 5.301 Å, b = 3.433 Å, c = 5.782 Å, as DFT relaxed it. It started from the Crystallography Open Database's entry 9008935, which PET-MAD relaxed first."], "structure_relaxed_by_PET_MAD": {"cell_angstrom": [[5.301, 6.724, 0.0], [-5.301, 6.724, 0.0], [0.0, 0.0, 26.867]], "elements": ["Ge", "Ge", "Ge", "Ge", "Ni", "Ni", "Ni", "Ni", "Ni", "Ni", "Ni", "Ni", "Ge", "Ge", "Ge", "Ge", "Ge", "Ge", "Ge", "Ge", "Ni", "Ni", "Ni", "Ni", "Ni", "Ni", "Ni", "Ni", "Ge", "Ge", "Ge", "Ge", "Ge", "Ge", "Ge", "Ge", "Ni", "Ni", "Ni", "Ni", "Ni", "Ni", "Ni", "Ni", "Ge", "Ge", "Ge", "Ge", "Cu", "Cu", "Cu", "Cu", "Cu", "Cu", "Cu", "Cu", "Cu", "Cu", "Cu", "Cu", "Cu", "Cu", "Cu", "Cu", "Cu", "Cu", "Cu", "Cu", "Cu", "Cu", "Cu", "Cu", "Cu", "Cu", "Cu", "Cu", "Cu", "Cu", "Cu", "Cu", "Cu", "Cu", "Cu", "Cu", "Cu", "Cu", "Cu", "Cu", "Cu", "Cu", "Cu", "Cu", "Cu", "Cu", "Cu", "Cu", "Cu", "Cu", "Cu", "Cu", "Cu", "Cu", "Cu", "Cu"], "positions_angstrom": [[4.358, 6.198, 5.501], [-0.943, 6.198, 5.501], [-1.707, 9.56, 5.5], [-1.707, 2.836, 5.5], [-0.029, 1.479, 6.398], [-0.029, 8.204, 6.398], [2.68, 4.841, 6.398], [-2.621, 4.841, 6.398], [-0.074, 10.911, 6.594], [-0.074, 4.187, 6.594], [-2.576, 7.549, 6.593], [2.724, 7.549, 6.593], [1.0, 6.178, 7.316], [-4.301, 6.178, 7.316], [1.65, 2.815, 7.316], [1.65, 9.54, 7.316], [-1.036, 7.744, 8.42], [4.265, 7.744, 8.42], [-1.615, 11.106, 8.421], [-1.615, 4.382, 8.421], [0.029, 2.991, 9.187], [0.029, 9.715, 9.187], [2.622, 6.353, 9.187], [-2.679, 6.353, 9.187], [-0.008, 12.542, 9.526], [-0.025, 5.835, 9.509], [-2.633, 9.187, 9.515], [2.662, 9.17, 9.509], [-4.236, 7.768, 10.363], [1.073, 7.755, 10.441], [1.567, 4.412, 10.336], [1.628, 11.125, 10.358], [-1.028, 9.432, 11.335], [-1.032, 2.694, 11.35], [3.663, 6.092, 11.334], [-1.607, 6.11, 11.357], [0.009, 4.698, 12.238], [0.045, 11.409, 12.156], [-2.685, 8.096, 12.25], [2.673, 8.041, 12.383], [-0.062, 7.473, 12.558], [-0.014, 0.683, 12.425], [2.643, 4.103, 12.366], [-2.565, 4.076, 12.471], [0.907, 2.737, 13.174], [0.98, 9.487, 13.166], [1.669, 6.05, 13.203], [-3.562, 6.065, 13.149], [-1.154, 12.464, 14.103], [-0.75, 14.817, 14.83], [-2.683, 16.228, 15.012], [0.609, 11.004, 15.07], [1.696, 15.736, 15.317], [-0.355, 17.184, 15.023], [-2.304, 18.591, 15.033], [1.047, 13.376, 15.29], [2.16, 18.076, 15.167], [0.048, 19.54, 15.028], [3.42, 14.218, 14.676], [-2.914, 13.807, 15.226], [0.309, 21.935, 15.193], [3.879, 16.583, 14.204], [-0.832, 11.081, 17.034], [-0.454, 13.468, 17.153], [-2.287, 14.97, 17.216], [-4.206, 16.384, 17.201], [1.88, 14.42, 17.31], [-0.02, 15.858, 17.142], [-1.891, 17.34, 17.157], [1.482, 12.02, 17.242], [2.252, 16.868, 17.322], [0.365, 18.284, 17.162], [-1.524, 19.743, 17.075], [2.618, 19.261, 17.281], [0.726, 20.699, 17.237], [4.086, 15.412, 17.06], [-0.294, 9.761, 19.312], [0.085, 12.163, 19.312], [-1.808, 13.604, 19.312], [-3.702, 15.045, 19.312], [2.357, 13.124, 19.312], [0.463, 14.564, 19.312], [-1.43, 16.005, 19.312], [-3.323, 17.446, 19.312], [2.735, 15.525, 19.312], [0.842, 16.966, 19.312], [-1.051, 18.407, 19.312], [3.114, 17.927, 19.312], [1.221, 19.368, 19.312], [-0.672, 20.808, 19.312], [-1.304, 12.323, 21.367], [-0.925, 14.724, 21.367], [-2.818, 16.165, 21.367], [0.59, 10.882, 21.367], [1.347, 15.685, 21.367], [-0.546, 17.126, 21.367], [-2.439, 18.567, 21.367], [0.968, 13.284, 21.367], [1.726, 18.087, 21.367], [-0.168, 19.528, 21.367], [3.24, 14.244, 21.367], [-3.197, 13.764, 21.367], [0.211, 21.929, 21.367], [3.619, 16.646, 21.367]]}, "structure_relaxed_by_DFT": {"cell_angstrom": [[5.301, 6.724, 0.0], [-5.301, 6.724, 0.0], [0.0, 0.0, 26.867]], "elements": ["Ge", "Ge", "Ge", "Ge", "Ni", "Ni", "Ni", "Ni", "Ni", "Ni", "Ni", "Ni", "Ge", "Ge", "Ge", "Ge", "Ge", "Ge", "Ge", "Ge", "Ni", "Ni", "Ni", "Ni", "Ni", "Ni", "Ni", "Ni", "Ge", "Ge", "Ge", "Ge", "Ge", "Ge", "Ge", "Ge", "Ni", "Ni", "Ni", "Ni", "Ni", "Ni", "Ni", "Ni", "Ge", "Ge", "Ge", "Ge", "Cu", "Cu", "Cu", "Cu", "Cu", "Cu", "Cu", "Cu", "Cu", "Cu", "Cu", "Cu", "Cu", "Cu", "Cu", "Cu", "Cu", "Cu", "Cu", "Cu", "Cu", "Cu", "Cu", "Cu", "Cu", "Cu", "Cu", "Cu", "Cu", "Cu", "Cu", "Cu", "Cu", "Cu", "Cu", "Cu", "Cu", "Cu", "Cu", "Cu", "Cu", "Cu", "Cu", "Cu", "Cu", "Cu", "Cu", "Cu", "Cu", "Cu", "Cu", "Cu", "Cu", "Cu", "Cu", "Cu"], "positions_angstrom": [[4.358, 6.198, 5.501], [-0.943, 6.198, 5.501], [-1.707, 9.56, 5.5], [-1.707, 2.836, 5.5], [-0.029, 1.479, 6.398], [-0.029, 8.204, 6.398], [2.68, 4.841, 6.398], [-2.621, 4.841, 6.398], [-0.074, 10.911, 6.594], [-0.074, 4.187, 6.594], [-2.576, 7.549, 6.593], [2.724, 7.549, 6.593], [1.0, 6.178, 7.316], [-4.301, 6.178, 7.316], [1.65, 2.815, 7.316], [1.65, 9.54, 7.316], [-1.036, 7.744, 8.42], [4.265, 7.744, 8.42], [-1.615, 11.106, 8.421], [-1.615, 4.382, 8.421], [0.029, 2.991, 9.187], [0.029, 9.715, 9.187], [2.622, 6.353, 9.187], [-2.679, 6.353, 9.187], [-0.013, 12.533, 9.524], [-0.023, 5.824, 9.497], [-2.63, 9.176, 9.51], [2.657, 9.163, 9.496], [-4.244, 7.763, 10.346], [1.071, 7.75, 10.435], [1.571, 4.404, 10.333], [1.625, 11.117, 10.356], [-1.018, 9.407, 11.34], [-1.03, 2.675, 11.339], [3.644, 6.066, 11.336], [-1.61, 6.082, 11.35], [-0.001, 4.673, 12.252], [0.032, 11.392, 12.155], [-2.691, 8.069, 12.225], [2.682, 8.025, 12.382], [-0.071, 7.437, 12.543], [-0.024, 0.651, 12.396], [2.639, 4.059, 12.36], [-2.559, 4.053, 12.455], [0.888, 2.697, 13.16], [0.972, 9.463, 13.141], [1.68, 6.032, 13.184], [-3.566, 6.045, 13.132], [-1.141, 12.45, 14.126], [-0.741, 14.808, 14.804], [-2.677, 16.222, 14.995], [0.644, 10.997, 15.043], [1.7, 15.73, 15.295], [-0.357, 17.174, 14.994], [-2.283, 18.588, 15.001], [1.07, 13.371, 15.265], [2.134, 18.083, 15.151], [0.037, 19.533, 15.002], [3.425, 14.222, 14.619], [-2.916, 13.807, 15.196], [0.31, 21.922, 15.166], [3.874, 16.61, 14.254], [-0.825, 11.071, 16.984], [-0.446, 13.455, 17.113], [-2.277, 14.96, 17.183], [-4.195, 16.371, 17.166], [1.883, 14.41, 17.282], [-0.012, 15.848, 17.114], [-1.884, 17.331, 17.128], [1.49, 12.008, 17.215], [2.262, 16.857, 17.288], [0.374, 18.276, 17.129], [-1.519, 19.734, 17.063], [2.627, 19.253, 17.249], [0.735, 20.687, 17.203], [4.091, 15.401, 17.04], [-0.293, 9.761, 19.276], [0.086, 12.163, 19.276], [-1.807, 13.604, 19.276], [-3.7, 15.045, 19.276], [2.358, 13.123, 19.276], [0.465, 14.564, 19.276], [-1.428, 16.005, 19.276], [-3.322, 17.446, 19.276], [2.736, 15.525, 19.276], [0.843, 16.966, 19.276], [-1.05, 18.407, 19.276], [3.115, 17.926, 19.276], [1.222, 19.367, 19.276], [-0.671, 20.808, 19.276], [-1.302, 12.323, 21.332], [-0.924, 14.724, 21.332], [-2.817, 16.165, 21.332], [0.591, 10.882, 21.332], [1.348, 15.685, 21.332], [-0.545, 17.126, 21.332], [-2.438, 18.567, 21.332], [0.97, 13.284, 21.332], [1.727, 18.087, 21.332], [-0.166, 19.528, 21.332], [3.241, 14.244, 21.332], [-3.195, 13.764, 21.332], [0.212, 21.929, 21.332], [3.62, 16.646, 21.332]]}, "run_times": ["search of a film's placings with PET-MAD (104 atoms): 96 s on 16 vCPUs (AMD EPYC).", "r²SCAN+rVV10 relaxation of a slab, 5 runs (48 to 104 atoms): 34 to 761 s each on 16 vCPUs (AMD EPYC)."]}